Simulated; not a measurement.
{"formula": "Sr3Mn2O7", "space_group": "I4/mmm", "property": "phonon spectrum", "method": {"name": "harmonic phonons by finite displacements in r²SCAN+U", "program": "The DFT code for the forces and phonopy 4.13 for the interpolation, with our own scripts for the force constants and sums", "known_error": "In our tests of r²SCAN on magnetic insulators, mostly with a U, the highest optical frequency at Γ, without any longitudinal shift, was typically 1% from the measured one and at worst 35% (17 crystals), and the entropy, which lacks the spins' part, up to 22% too low (4)."}, "notes": ["The force constants are from frozen waves at 5 distinct wavevectors, on a superlattice that is at least 7 Å across.", "Its magnetic state has less symmetry than its space group, as has any distortion that comes with it, which can split modes, and where it makes two kinds of one named point, the softer is listed.", "The LO–TO splitting is from Born charges and ε∞ found by perturbation theory with PBEsol+U, on the crystal as relaxed in PBEsol+U, with a U of 3.9 eV on Mn, so the longitudinal modes and the highest frequency are less sure than the rest.", "The optical frequencies at Γ are without the shift of the longitudinal modes.", "On a superlattice under 10 Å across the displacements may be off by 5% or more, since it has few of the long waves on which they rest.", "The sums over the modes are given whether or not the crystal survives to each temperature, and leave out anharmonicity, thermal expansion and the spins' part.", "An instability between the calculated wavevectors could be missed, as could a weak one to a uniform strain.", "The Debye temperature is that of a Debye spectrum with the same mean frequency, and can lie far from the usual one, which rests on the sound waves.", "The dispersion's lines are in the reciprocal axes of the conventional cell, and run from Γ up to the wave that doubles the primitive cell. A point with * is interpolated, which is least sure for the lowest branches, and can make a real mode imaginary. At ζ = 0 the longitudinal modes have their shift for that direction. On a superlattice under 10 Å across, a low mode with * can be off by half or more, as one was in our test of HfVGe. The moments make some equivalent directions unlike. Each line is only one of those, and its indices don't say which.", "Wavevectors q are in the reciprocal axes of the conventional cell.", "The remaining notes are on the crystal's structure and ground state.", "In our tests on oxides, the gap in r²SCAN with a U missed measured ones by 0.5 eV on average, and was about as often too wide as too narrow.", "r²SCAN+U can choose the wrong magnetic order, or give one to a crystal that really has none."], "structure": {"cell": {"a": 3.796, "c": 20.078}, "sites": [["Sr", "2a", 0, 0, 0], ["Sr", "4e", 0, 0, 0.1835], ["Mn", "4e", 0, 0, 0.4035], ["O", "2b", 0, 0, 0.5], ["O", "4e", 0, 0, 0.3086], ["O", "8g", 0, 0.5, 0.0957]], "relaxed_in": "r²SCAN+U (U = 1.7 eV on Mn)", "starting_structure": "a calculated one from the Materials Project"}, "values": {"has_imaginary_modes": false, "highest_frequency_cm-1": 780, "optical_frequencies_at_gamma_cm-1": [104, 104, 121, 121, 177, 185, 185, 186, 194, 194, 208, 248, 271, 271, 286, 286, 302, 302, 307, 308, 308, 314, 314, 319, 366, 448, 473, 498, 498, 510, 510, 588, 648], "highest_longitudinal_frequency_at_gamma_cm-1": 700, "frequencies_at_zone_boundary_cm-1": {"q = (0, 0, 1)": [52, 52, 78, 78, 100, 122, 128, 128, 185, 185, 194, 194, 199, 209, 267, 272, 272, 285, 285, 304, 304, 305, 305, 307, 314, 314, 319, 430, 454, 497, 497, 510, 510, 578, 620, 690], "q = (1/2, 0, 1/2)": [122, 124, 124, 131, 132, 140, 154, 157, 166, 195, 203, 227, 228, 233, 271, 296, 303, 314, 324, 326, 326, 328, 332, 352, 387, 391, 442, 458, 466, 471, 478, 502, 522, 531, 733, 741], "q = (1/2, 1/2, 0)": [123, 128, 133, 134, 139, 145, 146, 150, 156, 163, 165, 170, 184, 212, 239, 285, 293, 298, 345, 371, 375, 415, 417, 429, 435, 439, 439, 442, 454, 456, 500, 510, 592, 595, 773, 780]}, "dispersion_cm-1": {"(ζ, 0, 0)": {"ζ = 0": [0, 0, 0, 104, 104, 121, 121, 177, 185, 186, 190, 194, 194, 208, 248, 271, 286, 286, 296, 302, 305, 307, 308, 314, 314, 319, 366, 436, 448, 473, 498, 498, 510, 588, 648, 700], "ζ = 1/2*": [122, 124, 124, 130, 133, 144, 145, 162, 165, 196, 203, 225, 228, 234, 271, 299, 303, 313, 324, 325, 327, 328, 332, 350, 387, 391, 449, 453, 458, 478, 479, 499, 524, 530, 733, 741], "ζ = 1": [52, 52, 78, 78, 100, 122, 128, 128, 185, 185, 194, 194, 199, 209, 267, 272, 272, 285, 285, 304, 304, 305, 305, 307, 314, 314, 319, 430, 454, 497, 497, 510, 510, 578, 620, 690]}, "(ζ, ζ, 0)": {"ζ = 0": [0, 0, 0, 104, 104, 121, 121, 177, 185, 186, 190, 194, 194, 208, 248, 271, 286, 286, 296, 302, 305, 307, 308, 314, 314, 319, 366, 436, 448, 473, 498, 498, 510, 588, 648, 700], "ζ = 1/4*": [122, 122, 123, 133, 141, 146, 153, 156, 181, 200, 210, 213, 234, 247, 249, 260, 266, 277, 318, 325, 326, 349, 362, 374, 392, 404, 416, 448, 466, 481, 519, 519, 521, 540, 713, 716], "ζ = 1/2": [123, 128, 133, 134, 139, 145, 146, 150, 156, 163, 165, 170, 184, 212, 239, 285, 293, 298, 345, 371, 375, 415, 417, 429, 435, 439, 439, 442, 454, 456, 500, 510, 592, 595, 773, 780]}, "(0, 0, ζ)": {"ζ = 0": [0, 0, 0, 104, 104, 121, 121, 177, 185, 185, 186, 194, 194, 227, 248, 271, 271, 286, 286, 302, 302, 307, 308, 308, 314, 314, 319, 435, 448, 498, 498, 510, 510, 588, 602, 677], "ζ = 1/2*": [32, 32, 57, 93, 93, 126, 126, 155, 185, 185, 194, 194, 196, 215, 260, 271, 272, 285, 285, 303, 303, 307, 307, 307, 314, 314, 319, 432, 451, 497, 498, 510, 510, 581, 613, 683], "ζ = 1": [52, 52, 78, 78, 100, 122, 128, 128, 185, 185, 194, 194, 199, 209, 267, 272, 272, 285, 285, 304, 304, 305, 305, 307, 314, 314, 319, 430, 454, 497, 497, 510, 510, 578, 620, 690]}}, "density_of_states": {"bin_width_cm-1": 40, "percent_of_modes": [0, 1, 4, 16, 8, 10, 6, 9, 8, 7, 5, 7, 8, 4, 1, 0, 0, 1, 3, 1]}, "mean_frequency_cm-1": 321, "mean_frequency_by_element_cm-1": {"Sr": 152, "Mn": 318, "O": 394}, "debye_temperature_of_the_mean_frequency_K": 615, "widest_gap_cm-1": 7, "branch_groups": [{"branches": 34, "range_cm-1": [0, 595], "kinetic_energy_percent": {"O": 56, "Sr": 26, "Mn": 17}}, {"branches": 2, "range_cm-1": [602, 780], "kinetic_energy_percent": {"O": 95}}], "zero_point_energy_meV_per_atom": 59.6, "vibrational_free_energy_meV_per_atom": {"50 K": 60, "100 K": 58, "200 K": 49, "298 K": 32, "600 K": -57, "1000 K": -233}, "vibrational_entropy_J_per_K_mol_atoms": {"50 K": 0.8, "100 K": 4.4, "200 K": 12.9, "298 K": 20.3, "600 K": 35.7, "1000 K": 48.0}, "isochoric_heat_capacity_J_per_K_mol_atoms": {"50 K": 2.5, "100 K": 8.4, "200 K": 16.4, "298 K": 20.1, "600 K": 23.5, "1000 K": 24.4}, "isochoric_specific_heat_at_298_K_J_per_g_K": 0.497, "mean_on_site_force_constant_N_per_m": {"Sr": 134, "Mn": 366, "O": 169}, "rms_displacement_along_one_axis_at_298_K_Å": {"Sr": 0.068, "Mn": 0.051, "O": 0.078}, "rms_displacement_along_one_axis_at_0_K_Å": {"Sr": 0.037, "Mn": 0.034, "O": 0.057}, "rms_displacement_by_axis_at_298_K_Å": {"Sr": {"c": 0.064, "perpendicular to c": 0.07}, "Mn": {"c": 0.053, "perpendicular to c": 0.05}, "O": {"c": 0.078, "perpendicular to c": 0.078}}}, "ground_state": {"method": "r²SCAN+U", "program": "dft", "energy_above_hull_meV_per_atom": 13, "magnetic_order": "antiferromagnetic"}, "notes_on_the_results": {"notes": ["The zone's boundary is listed only where a wave doubles the cell. The softest mode there has 53% of its kinetic energy on Sr, 24% on Mn and 23% on O, and moves the atoms mostly perpendicular to c. Sr moves furthest.", "The forces are those of its calculated antiferromagnetic order at 0 K."]}, "run_times": {"this_property": ["r²SCAN+U single point, 54 runs (spin-polarised): from 33 s (24 atoms, 96 k-points) to 2.0 min (48 atoms, 48 k-points) on 16 vCPUs, summing to 59 min.", "PBEsol+U single point (24 atoms, 36 k-points, spin-polarised): 13 s on 4 vCPUs (AMD EPYC).", "PBEsol+U single point, 2 runs (24 atoms, spin-polarised): 12 s (160 k-points) and 18 s (189 k-points) on 16 vCPUs (AMD EPYC).", "PBEsol+U relaxation (24 atoms, 72 k-points, spin-polarised, 5 steps): 13 s on 16 vCPUs (AMD EPYC).", "PBEsol+U single point with band energies, 2 runs (24 atoms, 189 k-points, spin-polarised): 18 s (bands at 8 k-points) and 29 s (bands at 100 k-points) on 16 vCPUs (AMD EPYC).", "PBEsol+U DFPT permittivity and Born charges with their ground state (24 atoms, 189 k-points, 720-point k-mesh for the field's response in a reduced basis, spin-polarised): 13 min on 32 vCPUs (AMD EPYC).", "phonopy, phonon spectrum and thermal properties from given force constants (12 atoms): 8 s on 4 vCPUs (Intel Xeon).", "phonopy, phonon density of states from given force constants (12 atoms): 4 s on 4 vCPUs (Intel Xeon).", "phonopy, phonon dispersion from given force constants (12 atoms): 1 s on 4 vCPUs (Intel Xeon).", "Together these used 23 vCPU-hours."]}}